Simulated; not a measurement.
{"guest": "Mg", "face": "CoAl(110)", "about": "Mg in place of Al, from the face inwards. That bears on whether it gathers at the face of a growing film of CoAl, or is buried in it. The face was cut from the crystal with a = 2.84 Å, with Al and Co outermost. It's the face that NiAl and RhAl have lowest in rev-vdW-DF2, and its surface energy is 5% above that of CoAl's own lowest, (210), at the middle of the film's range of chemical potentials. In r²SCAN+rVV10 a thinner clean slab has a lower magnetic state, which isn't used.", "method": "Plane-wave PAW DFT in VASP 6.6.1, with its usual datasets at 450 eV. rev-vdW-DF2 made the structures, from the proposals of the learned potential PET-MAD. RPBE, BEEF-vdW and r²SCAN+rVV10 are single points on those, with all lengths scaled to each one's own lattice. The face is an ideal one, in a small cell with no other defect, and energies are electronic unless they say otherwise. The slab is Al36Co36, 10.1 Å thick with its lowest 24 atoms held, in a cell of 0.68 nm² by 23.5 Å. Its k-mesh is 3×3 for structures and 4×4 shifted for energies, which are extrapolated from a Gaussian smearing of 0.2 eV, and have a dipole correction. The slab's runs have no spin, and each state was tested for a magnet from one start in rev-vdW-DF2. Against rev-vdW-DF2's, lengths are +1.3% in RPBE, +0.7% in BEEF-vdW, -0.7% in r²SCAN+rVV10. The guest is counted from solid Mg, and the atom that it replaces from solid Al, which needn't be in equilibrium with this compound.", "search": "One Al atom was replaced in each of 3 of its planes. At each site, PET-MAD relaxed 32 starts up to 1.5 Å off the site, and DFT the lowest one or two that stayed within 2.4 Å of it and left the other atoms on theirs. Any structure in which whole planes of the film had slid was set aside, even if lower, since these values are for the unfaulted film. The guest may be lower between the atoms, on top of the face, or where a neighbour has filled the site, none of which is sought here, and nor is any barrier.", "known_errors": ["Our check against measurements, mostly quoted ones, had only lone atoms in pure metals, with no halogen and only two on a lattice site. It added the interstitials' zero-point energies. For the deepest H's energy against the enthalpy of solution in the bulk, in 14 cases (H), rev-vdW-DF2 was off by a mean 0.11 eV (24% of their mean size), and by 21% in the changes between them, which met our mark. The first figure is 42% in RPBE, 52% in BEEF-vdW and 23% in r²SCAN+rVV10. For the face's state against the deepest, beside the enthalpy of segregation, in 15 cases (C, S, Si and H), rev-vdW-DF2 was off by a mean 0.29 eV (23% of their mean size), and by 56% in the changes between them, which missed our mark. The first figure is 25% in RPBE, 25% in BEEF-vdW and 30% in r²SCAN+rVV10. Those on a lattice site were off by 0.70 eV (50%) and 0.75 eV (79%), against measurements that we had marked beforehand as weak.", "In random samples, the differences between a case's states and tops moved by a mean 0.01 eV (1% of their mean size) and at most 0.10 eV, in 174 cases, with two more k-points each way in rev-vdW-DF2. Lone atoms' formation energies then moved by a mean 0.01 eV (1% of their mean size) and at most 0.14 eV, in 171 cases. The Bader charges' grid wasn't tested.", "Our DFT code, a second code with its own datasets, differed on the energies between states and tops by a mean 0.02 eV (1% of their mean size) and at most 0.14 eV, in 122 cases, and in r²SCAN+rVV10 by a mean 0.02 eV (1% of their mean size) and at most 0.15 eV, in 122 cases. It didn't repeat the formation energies.", "On lattice sites, a larger slab moved those differences in rev-vdW-DF2 by a mean 0.11 eV (13% of their mean size) and at most 0.53 eV, in 18 cases, and the formation energies by a mean 0.09 eV (5% of their mean size) and at most 0.59 eV, in 20 cases.", "Between the atoms, a larger slab moved those differences in rev-vdW-DF2 by a mean 0.08 eV (4% of their mean size) and at most 0.37 eV, in 9 cases, and the formation energies by a mean 0.05 eV (4% of their mean size) and at most 0.20 eV, in 9 cases.", "With three times the starts, on the same potential, 1 of 119 states and 1 of 15 tops were new or over 0.05 eV lower."], "sites": [{"site_under_the_outermost_atoms_Å": 0.0, "the_guest_lies": "in the site", "formation_energy_eV": {"rev-vdW-DF2": 0.91, "RPBE": 0.93, "BEEF-vdW": 0.9, "r²SCAN+rVV10": 1.09, "range": "0.19 eV, 20% of their mean size", "signs": "agree"}, "energy_over_that_at_4.1_Å_eV": {"rev-vdW-DF2": -0.57, "RPBE": -0.55, "BEEF-vdW": -0.57, "r²SCAN+rVV10": -0.55, "range": "0.02 eV, 4% of their mean size", "signs": "agree"}, "in_rev-vdW-DF2": {"move_off_the_site_Å": 0.35, "height_over_the_clean_face's_outermost_atoms_Å": 0.35, "nearest_neighbours_Å": {"Co": [2.59, 2.59, 2.6, 2.6, 2.84, 2.84], "Al": [2.88, 2.88, 3.15, 3.15]}, "bader_charge_e": 1.39, "largest_move_of_a_film_atom_Å": 0.09, "it_and_its_neighbours_Å": "Mg 0.00 0.00 0.35; Co 1.43 2.08 -0.22; Co -1.43 -2.08 -0.22; Co 2.43 -0.72 -0.21; Co -2.43 0.72 -0.21; Co -0.47 1.34 -2.11; Co 0.47 -1.34 -2.11; Al 0.95 -2.70 -0.01; Al -0.95 2.70 -0.01; Al 1.88 0.66 -2.09; Al -1.88 -0.66 -2.09"}}, {"site_under_the_outermost_atoms_Å": 2.1, "the_guest_lies": "in the site", "formation_energy_eV": {"rev-vdW-DF2": 1.62, "RPBE": 1.61, "BEEF-vdW": 1.6, "r²SCAN+rVV10": 1.8, "range": "0.20 eV, 12% of their mean size", "signs": "agree"}, "energy_over_that_at_4.1_Å_eV": {"rev-vdW-DF2": 0.15, "RPBE": 0.13, "BEEF-vdW": 0.13, "r²SCAN+rVV10": 0.16, "range": "0.03 eV, 21% of their mean size", "signs": "agree"}, "in_rev-vdW-DF2": {"move_off_the_site_Å": 0.02, "height_over_the_clean_face's_outermost_atoms_Å": -2.1, "nearest_neighbours_Å": {"Co": [2.46, 2.46, 2.5, 2.5, 2.5, 2.5, 2.52, 2.52], "Al": [2.83, 2.83, 2.83, 2.83, 2.89, 2.89]}, "bader_charge_e": 1.49, "largest_move_of_a_film_atom_Å": 0.1, "it_and_its_neighbours_Å": "Mg 0.00 0.00 -2.10; Co 0.49 -1.39 -0.13; Co -0.49 1.39 -0.13; Co -1.44 -2.05 -2.13; Co 1.44 2.05 -2.13; Co -2.41 0.69 -2.13; Co 2.41 -0.69 -2.13; Co -0.48 1.36 -4.17; Co 0.48 -1.36 -4.17; Al 0.94 -2.67 -2.11; Al -0.94 2.67 -2.11; Al 1.88 0.67 -4.11; Al -1.88 -0.67 -4.11; Al -1.87 -0.66 -0.01; Al 1.87 0.66 -0.01"}}, {"site_under_the_outermost_atoms_Å": 4.1, "the_guest_lies": "in the site", "formation_energy_eV": {"rev-vdW-DF2": 1.47, "RPBE": 1.48, "BEEF-vdW": 1.47, "r²SCAN+rVV10": 1.64, "range": "0.17 eV, 11% of their mean size", "signs": "agree"}, "in_rev-vdW-DF2": {"move_off_the_site_Å": 0.01, "height_over_the_clean_face's_outermost_atoms_Å": -4.11, "nearest_neighbours_Å": {"Co": [2.5, 2.5, 2.5, 2.5, 2.5, 2.5, 2.51, 2.51], "Al": [2.83, 2.83, 2.83, 2.83, 2.84, 2.84]}, "bader_charge_e": 1.49, "largest_move_of_a_film_atom_Å": 0.08, "it_and_its_neighbours_Å": "Mg 0.00 0.00 -4.11; Co -0.48 1.37 -2.07; Co -1.44 -2.04 -4.13; Co 1.44 2.04 -4.13; Co 0.48 -1.37 -2.07; Co -2.41 0.68 -4.13; Co 2.41 -0.68 -4.13; Co 0.48 -1.36 -6.17; Co -0.48 1.36 -6.17; Al 1.88 0.67 -2.11; Al -1.88 -0.67 -2.11; Al -0.94 2.67 -4.11; Al 0.94 -2.67 -4.11; Al -1.89 -0.67 -6.13; Al 1.89 0.67 -6.13"}}], "run_times": ["rev-vdW-DF2 single points on a crystal at several volumes in VASP, 3 runs (1 to 2 atoms): 338 to 495 s each on 16 vCPUs (AMD EPYC).", "RPBE single points on a crystal at several volumes in VASP, 3 runs (1 to 2 atoms): 19 to 32 s each on 16 vCPUs (AMD EPYC).", "BEEF-vdW single points on a crystal at several volumes in VASP, 3 runs (1 to 2 atoms): 347 to 449 s each on 16 vCPUs (AMD EPYC).", "r²SCAN+rVV10 single points on a crystal at several volumes in VASP, 3 runs (1 to 2 atoms): 83 to 168 s each on 16 vCPUs (AMD EPYC).", "a search with the learned potential PET-MAD, 4 runs (72 atoms): 36 to 81 s each on 16 vCPUs (AMD EPYC, Intel Xeon).", "rev-vdW-DF2 relaxation of a slab in VASP, with the learned potential PET-MAD choosing the steps, 5 runs (72 atoms): 443 to 981 s each on 16 vCPUs (AMD EPYC, Intel Xeon).", "rev-vdW-DF2 single point on a slab in VASP, with Bader's charges by critic2, 4 runs (72 atoms): 521 to 682 s each on 16 vCPUs (AMD EPYC, Intel Xeon).", "RPBE, BEEF-vdW and r²SCAN+rVV10 single points on a slab in VASP, 4 runs (72 atoms): 2,733 to 3,613 s each on 16 vCPUs (AMD EPYC).", "rev-vdW-DF2 test for spin in VASP, 4 runs (72 atoms): 4,205 to 12,494 s each on 16 vCPUs (AMD EPYC, Intel Xeon)."]}